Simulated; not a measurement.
{"formula": "La3YO6", "space_group": "Ia-3", "property": "Seebeck coefficient against doping and temperature", "of": {"carriers": "electrons"}, "method": {"name": "Boltzmann equation at a constant relaxation time, on HSE06's bands with spin–orbit coupling, as our own script fitted them to its levels and r²SCAN's", "program": "The DFT code and BoltzTraP2 26.3.1"}, "notes": ["BoltzTraP2 interpolated the bands from 39 k-points that symmetry leaves distinct, and misses further points near the edges by about 2 meV.", "Each mass is that of one parabolic band with as many electrons and the same conductivity or Seebeck coefficient.", "While one sign of carrier conducts, the coefficient depends on how the relaxation time changes with energy, and not on its length. The second set of values has scattering in proportion to the density of states, which in doped crystals missed measurements by more, nearly always falling short, and sometimes had the wrong sign.", "The highest power factor is sought among the dopings of 10¹⁷ to 10²¹ per cm³ that give the coefficient the carriers' own sign, and leave the Fermi level within 0.5 eV of the gap.", "Doping only moves the Fermi level in the static crystal's bands, which is crude at 10²¹ per cm³. Phonon drag and polarons are left out, and whether the crystal can be so doped or so heated isn't calculated.", "The remaining notes are on the crystal's structure and ground state.", "The gap in r²SCAN is typically 20 to 30% too narrow, by our tests."], "caution": "Some of these results are doubtful; see the notes after them.", "structure": {"cell": {"a": 11.192}, "sites": [["La", "24d", 0.2815, 0, 0.25], ["Y", "8a", 0, 0, 0], ["O", "48e", 0.0954, 0.1343, 0.6266]], "relaxed_in": "r²SCAN", "starting_structure": "an ordered model of a disordered alloy, made by putting other elements into a structure from the Materials Project or the Crystallography Open Database and relaxing it with the learned potential PET-OMat"}, "values": {"net_doping_per_cm3": [1e+18, 1e+19, 1e+20, 1e+21], "seebeck_coefficient_microvolt_per_K": {"300 K": [-428, -236, -82, -20], "600 K": [-520, -324, -145, -33], "900 K": [-575, -378, -190, -44]}, "seebeck_coefficient_with_scattering_by_density_of_states_microvolt_per_K": {"300 K": [-375, -188, -51, -5], "600 K": [-466, -271, -98, -3], "900 K": [-518, -321, -137, -4]}, "conductivity_over_relaxation_time_1e18_per_ohm_m_s": {"300 K": [0.045, 0.45, 4.2, 31], "600 K": [0.042, 0.42, 4.0, 29], "900 K": [0.039, 0.39, 3.8, 26]}, "fermi_level_above_the_conduction_band_bottom_eV": {"300 K": [-0.06, 0.0, 0.12, 0.48], "600 K": [-0.18, -0.06, 0.1, 0.47], "900 K": [-0.33, -0.15, 0.06, 0.45]}, "conductivity_mass_in_electron_masses": {"300 K": [0.63, 0.63, 0.67, 0.9], "600 K": [0.67, 0.67, 0.71, 0.96], "900 K": [0.71, 0.72, 0.75, 1.1]}, "seebeck_mass_in_electron_masses": {"300 K": [0.6, 0.61, 0.61, 0.67], "600 K": [0.61, 0.62, 0.62, 0.55], "900 K": [0.63, 0.63, 0.63, 0.49]}, "highest_power_factor_over_relaxation_time_1e10_W_per_m_K2_s": {"300 K": 3.2, "600 K": 8.4, "900 K": 14}, "doping_at_that_power_factor_per_cm3": {"300 K": 4e+19, "600 K": 1e+20, "900 K": 2e+20}, "seebeck_coefficient_at_that_power_factor_microvolt_per_K": {"300 K": -130, "600 K": -140, "900 K": -144}, "gap_of_these_bands_eV": 4.51}, "ground_state": {"method": "r²SCAN", "program": "dft", "energy_above_hull_meV_per_atom": 23, "magnetic_order": "none"}, "notes_on_the_results": {"notes": ["The bands are r²SCAN's, corrected by a fit to HSE06's own levels at 33 k-points. Near the edges the fit misses a point that is left out of it by about 2 meV, on average.", "The bands have a gap of 4.51 eV, against a gap of 3.47 eV in r²SCAN with spin–orbit coupling. HSE06 places f bands only roughly, so these results would be unreliable if the narrow f bands of La lay near a band edge, which this calculation doesn't tell.", "Within 0.3 eV of their bottom, the conduction bands have minima at Γ (one valley).", "The remaining notes are on the crystal's structure and ground state.", "Another structure of this formula, one built by analogy in space group R-3, lies 20 meV per atom below the crystal."], "on_the_method": {"known_error": "In our only tests with gaps over 1 eV in r²SCAN, on three oxides and TiCoSb, whose gaps reach 2.2 eV, it fell short of all 14 measured coefficients, typically by a third."}}, "run_times": {"this_property": ["r²SCAN+SOC single point with band energies, 6 runs (40 atoms, 3×3×3 k-mesh): from 26 s (bands at 2 k-points) to 90 s (bands at 26 k-points) on 16 vCPUs (AMD EPYC), summing to 5.2 min.", "Gaussian-process model of a hybrid's correction to the bands, 3 runs: 1 s each on 4 vCPUs, summing to 3 s.", "HSE06+SOC single point with band energies, 5 runs (40 atoms, 2×2×2 k-mesh, bands at 6 k-points, light settings): 2.8 to 4.7 min each on 32 vCPUs (AMD EPYC), summing to 20 min.", "BoltzTraP2, band interpolation and Boltzmann transport (40 atoms, 37 bands, 39 irreducible k-points): 5 s on 4 vCPUs (Intel Xeon).", "BoltzTraP2, band interpolation and search for valleys (40 atoms, 37 bands, 39 irreducible k-points): 2 s on 4 vCPUs (Intel Xeon).", "Together these used 12 vCPU-hours."]}}